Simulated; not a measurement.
{"formula": "ScNi3Ga2", "space_group": "P6/mmm", "property": "relaxed structure and formation energy", "method": {"name": "r²SCAN", "program": "dft", "known_error": "On alloys and other crystals with few anions or none in our tests, it missed measured formation enthalpies by 0.05 eV per atom and volumes by 1.5% on average. Its competing phases and elements may have used any of our builds. Put on one zero, their energies agreed within 0.13 meV per atom in nine of ten, but about one magnetic run in fifty ended in another state."}, "notes": ["A learned potential took the relaxation's first steps, and DFT finished it. No distortion of lower symmetry was looked for, except any that an order of spins or orbitals brings, so the crystal may be unstable against one.", "The hull is built from a list of measured and predicted phases of these elements, in the same method. Most of those were relaxed by a learned potential and then loosely by DFT, which in a few left the potential's cell as it was.", "In our tests the cohesive energies of 22 transition metals missed by 0.4 eV per atom on average, and a compound carries its elements' errors in proportion.", "The states at the Fermi level are averaged over about 0.1 eV.", "The formation energy is relative to hcp Sc (ferromagnetic in r²SCAN, unlike the real metal; the moments lower that metal by about 40 meV per Sc atom), ferromagnetic fcc Ni and α-Ga."], "values": {"formation_energy_eV_per_atom": -0.502, "energy_above_hull_meV_per_atom": 53, "cohesive_energy_eV_per_atom": 4.45, "band_gap_eV": 0.0, "states_at_fermi_level_per_eV_per_atom": 0.48, "unenhanced_sommerfeld_coefficient_mJ_per_K2_per_mol_of_atoms": 1.13, "density_g_per_cm3": 7.22, "volume_Å3_per_atom": 13.81, "magnetic_order": "none", "dimensions_of_bonding": 3, "is_polar": false, "nearest_neighbours_Å": {"Ni–Ga": 2.39, "Sc–Ga": 2.9}, "neighbours": {"Sc": "6 Ga at 2.90 Å and 12 Ni at 3.15 Å", "Ni": "4 Ga at 2.39 Å, 4 Ni at 2.51 Å and 4 Sc at 3.15 Å [icosahedron]", "Ga": "6 Ni at 2.39 Å, 3 Sc at 2.90 Å and 3 Ga at 2.90 Å"}, "shortest_distances_of_other_pairs_Å": {"Sc–Sc": 3.79}, "lowest_mixture_of_other_formulas": [{"formula": "Sc6Ni16Ga7", "space_group": "Fm-3m", "share_of_atoms": 0.561, "formation_energy_eV_per_atom": -0.554, "structure_is_by_analogy": true}, {"formula": "Ni13Ga9", "space_group": "C2/m", "share_of_atoms": 0.237, "formation_energy_eV_per_atom": -0.376, "structure_is_from": "the Materials Project"}, {"formula": "ScNiGa2", "space_group": "Cmcm", "share_of_atoms": 0.202, "formation_energy_eV_per_atom": -0.686, "structure_is_from": "the Materials Project"}], "energy_above_that_mixture_meV_per_atom": 37}, "structure": {"cell": {"a": 5.024, "c": 3.791}, "sites": [["Sc", "1a", 0, 0, 0], ["Ni", "3g", 0.5, 0, 0.5], ["Ga", "2c", "1/3", "2/3", 0]], "relaxed_in": "r²SCAN", "before_relaxation": {"source": "a calculated one from the Alexandria database", "space_group": "P6/mmm", "cell": {"a": 5.081, "c": 3.834}, "sites": [["Sc", "1a", 0, 0, 0], ["Ni", "3g", 0.5, 0, 0.5], ["Ga", "2c", "1/3", "2/3", 0]]}}, "notes_on_the_results": {"notes": ["The crystal lies 53 meV per atom above another structure of this formula, one from OQMD in space group P6_3/mmc. That structure has a formation energy of −0.555 eV per atom and 13.4 Å³ per atom, and is listed with 12 atoms in its primitive cell. On its own mesh of k-points, that structure's gap is zero in r²SCAN.", "The relaxed crystal is itself among the listed phases, one built by analogy with a form of YNi₃Ga₂.", "No lower state came from starting with parallel spins."]}, "run_times": {"relaxation_and_ground_state": ["The learned potential PET-OMat, first guess at the structure, which DFT may not use (6 atoms): 10 s on 4 vCPUs (AMD EPYC).", "r²SCAN single point, 5 runs (6 atoms): from 6 s (441 k-points, spin-polarised, light settings) to 14 s (1,300 k-points) on 4 vCPUs, summing to 50 s.", "r²SCAN relaxation (6 atoms, 640 k-points, 6 steps): 19 s on 4 vCPUs (Intel Xeon).", "r²SCAN single point with band energies (6 atoms, 704 k-points, bands at 213 k-points): 8 s on 4 vCPUs (AMD EPYC).", "Together these used 5.8 vCPU-minutes."]}}